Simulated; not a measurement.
{"formula": "AgGaTeSe", "space_group": "I2_12_12_1", "property": "dielectric response", "method": {"name": "r²SCAN perturbation theory for the field, and r²SCAN+rVV10 finite displacements for the vibrations, at 0 K", "program": "dft", "known_error": "In our tests against measurements, in r²SCAN, electronic permittivities over 5, in transition metals' compounds, were typically 16% too high (12 crystals), and static ones under 20 in those compounds were 13% off (10, mostly measured at room temperature)."}, "notes": ["In our tests on crystals that have gaps under 1.5 eV and no Pb or Bi, the electronic permittivity was up to 40% off.", "The indices and the reflectance, at normal incidence, hold well below the gap and above the vibrations, and the polarisability is by Clausius and Mossotti's relation. A single permittivity is a mean over directions, and the single index and the reflectance follow from the mean electronic permittivity. The principal indices are listed lowest first, and the birefringence is their spread.", "Tensors have x along a and y in the plane of a and b, and a Born tensor is that of the atom at its site's listed position, with a row for each direction of the field.", "The listed frequencies are harmonic, at Γ and transverse, with each degenerate set given once. Stability away from Γ wasn't calculated.", "The static permittivity is for a cell that keeps its shape, so it leaves out any part from a piezoelectric strain.", "The values leave out spin–orbit coupling.", "The remaining notes are on the crystal's structure and ground state.", "r²SCAN+rVV10 puts Cu's and Ag's filled d levels too high, so such a compound's gap is typically 0.6 to 1.1 eV too narrow, and can close.", "With spin–orbit coupling a gap in r²SCAN+rVV10 is usually too narrow, so it needn't be nearer the real one than the gap without."], "caution": "Some of these results are doubtful; see the notes after them.", "structure": {"cell": {"a": 6.056, "b": 6.284, "c": 11.436}, "sites": [["Ag", "4c", 0, 0.25, 0.1086], ["Ga", "4c", 0, 0.25, 0.6192], ["Te", "4a", 0.7381, 0, 0.25], ["Se", "4b", 0.25, 0.9623, 0]], "relaxed_in": "r²SCAN+rVV10", "starting_structure": "a calculated one from the Materials Project"}, "values": {"static_permittivity": 11.4, "electronic_permittivity": 8.82, "ionic_permittivity": 2.61, "refractive_index": 2.97, "principal_refractive_indices": [2.965, 2.972, 2.973], "birefringence": 0.008, "reflectance_below_the_gap": 0.246, "electronic_polarisability_Å3_per_formula_unit": 18.8, "static_permittivity_tensor": [[11.4, 0, 0], [0, 11.5, 0], [0, 0, 11.3]], "electronic_permittivity_tensor": [[8.84, 0, 0], [0, 8.83, 0], [0, 0, 8.79]], "born_charges_e": [{"site": "Ag", "mean": 1.15, "tensor": [[1.22, -0.24, 0], [-0.04, 1.26, 0], [0, 0, 0.98]]}, {"site": "Ga", "mean": 2.67, "tensor": [[2.62, -0.37, 0], [0.32, 2.6, 0], [0, 0, 2.78]]}, {"site": "Te", "mean": -1.65, "tensor": [[-1.34, 0, 0], [0, -1.83, -0.67], [0, -0.53, -1.78]]}, {"site": "Se", "mean": -2.17, "tensor": [[-2.5, 0, -0.78], [0, -2.03, 0], [-0.75, 0, -1.99]]}], "infrared_active_frequencies_cm-1": [16, 25, 53, 70, 74, 115, 126, 135, 141, 144, 151, 169, 211, 217, 224, 229, 230], "permittivity_that_each_adds": [0.14, 0.02, 0.01, 0.02, 0.04, 0.14, 0.11, 0.13, 0.09, 0.23, 0.14, 0.03, 0.31, 0.1, 0.45, 0.43, 0.23], "other_optical_frequencies_cm-1": [55, 133, 160, 220], "highest_polar_longitudinal_frequency_cm-1": 248}, "ground_state": {"method": "r²SCAN+rVV10", "program": "dft", "energy_above_hull_meV_per_atom": 15, "magnetic_order": "none"}, "notes_on_the_results": {"notes": ["The least direct gap is only 0.81 eV in r²SCAN+rVV10, whose gaps are usually too narrow, so the electronic permittivity and the figures that grow with it may be too large. In our tests r²SCAN's ε∞ was 7% above measurement in GaAs, but 29% in Cu₂O, whose band edge has d states.", "Of the 2.61 that the ions add to the mean permittivity, 0.45 comes from the vibration at 224 cm⁻¹ (kinetic energy 51% Se and 41% Ga), 0.43 from that at 229 cm⁻¹ (54% Se and 46% Ga) and 0.31 from that at 211 cm⁻¹ (62% Ga and 38% Te). The lowest vibration that adds 0.1 or more is at 16 cm⁻¹ (61% Ag, 23% Te and 11% Se), and adds 0.14. The polar vibrations' mean frequency, weighted by what each adds and taken over inverse squares, is 61 cm⁻¹.", "The lowest optical vibration's kinetic energy is 61% Ag, 23% Te and 11% Se, and the highest one's 62% Ga and 37% Se.", "The lowest frequency is too near zero to tell whether the crystal would distort, since for such a vibration a real one under 20 cm⁻¹ can't be told from an imaginary one."]}, "run_times": {"this_property": ["r²SCAN+rVV10 finite-difference Γ-point phonons with their ground state (8 atoms, 5×5×5 k-mesh): 2.9 min on 4 vCPUs (AMD EPYC 9R45).", "r²SCAN DFPT permittivity and Born charges with their ground state (8 atoms, 5×5×5 k-mesh, 7×7×7 k-mesh for the density and further k-points of its own for the field's response): 1.9 min on 16 vCPUs (AMD EPYC).", "Together these used 42 vCPU-minutes."]}}